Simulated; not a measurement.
{"formula": "GaN", "space_group": "P6_3mc", "property": "the electronic and static permittivities, Born charges and optical vibrations at Γ", "method": {"name": "the dielectric response, starting from the crystal as relaxed in r²SCAN", "program": "our DFT code", "run_in": "r²SCAN", "as_run": ["Our DFT code calculated the response to a field and the vibrations at Γ by perturbation theory in r²SCAN, for the relaxed crystal. The k-mesh may be coarse for the vibrations. It wasn't refined further, since a small error in their forces would change the static permittivity by under 4%."], "by_quantity": ["birefringence: r²SCAN, of the electrons alone, at long wavelengths; in size", "refractive index: r²SCAN, of the electrons alone, at long wavelengths"], "in_general": "Perturbation theory gives the electronic permittivity and, except in most magnets, the Born charges. Where it can't take the ground state's functional, another stands in. Harmonic vibrations give the ions' part. Against measurements, r²SCAN's electronic permittivity was typically 5% off (HSE06's 2%), at worst 31% high or 66% low, and the top frequency 3%. Across 120 crystals, r²SCAN's static permittivity was typically 4% off below 20, and 21% above. Our DFT code gives the electrons' response and force constants. A repeat uses VASP. Our own scripts take slopes where runs give only forces or Berry phases, impose symmetry and sum rules, find the modes, and apply Gonze and Lee's formulas."}, "notes": ["Our DFT code calculated the response to a field and the vibrations at Γ by perturbation theory in r²SCAN, for the relaxed crystal. The k-mesh may be coarse for the vibrations. It wasn't refined further, since a small error in their forces would change the static permittivity by under 4%."], "values": {"electronic_permittivity": 5.42, "static_permittivity": 9.9, "refractive_index": 2.329, "birefringence": 0.035, "lowest_optical_vibration_at_Γ_in_cm⁻¹": 143, "highest_vibration_at_Γ_without_the_longitudinal_shift_in_cm⁻¹": 696, "highest_vibration_at_Γ_with_the_longitudinal_shift_in_cm⁻¹": 739}, "structure": {"cell": {"a": 3.183, "c": 5.183}, "sites": [["Ga", "2b", "1/3", "2/3", 0], ["N", "2b", "1/3", "2/3", 0.3769]], "relaxed_in": "r²SCAN", "starting_structure": "a calculated one from the Materials Project"}, "notes_on_the_results": {"notes": ["Electronic permittivity ε∞, with the ions held: 5.37 in the plane of a and b and 5.53 along c, with a mean of 5.42. Well below the gap and above the vibrations, the mean gives a refractive index of 2.329, and the birefringence is 0.035, with the higher index for a field along c.", "Born charges in e, as means over directions: Ga +2.68, N −2.68. For a shift and a field along c they are +2.76 and −2.76.", "Static permittivity, with the ions free and the cell held: 9.56 in the plane of a and b and 10.6 along c, with a mean of 9.90. Of the 4.47 that the ions add to the mean, 2.79 comes from the vibration at 554 cm⁻¹ (kinetic energy 83% N and 17% Ga) and 1.68 from that at 530 cm⁻¹ (83% N and 17% Ga). The polar vibrations' mean frequency, weighted by what each adds and taken over inverse squares, is 545 cm⁻¹.", "Optical vibrations at Γ, without the longitudinal shift, in cm⁻¹: 143 (×2), 335, 530*, 554* (×2), 564 (×2), 696. Those marked * are infrared-active. The lowest one's kinetic energy is 88% Ga and 12% N, and the highest one's 100% N. With the field that a long polar wave brings, the highest frequency in any direction is 739 cm⁻¹, and that vibration's kinetic energy is 83% N and 17% Ga."]}, "run_times": {"this_calculation": ["Our DFT code, r²SCAN DFPT Γ-point phonons, permittivity and Born charges with their ground state (4 atoms, 486 k-points, 600-point k-mesh for the field's response in a reduced basis, 3,240-point k-mesh for the sum of the electric susceptibility): 75 s on 4 vCPUs (Intel Xeon)."]}}